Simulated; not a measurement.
{"formula": "Sc2VPd9", "space_group": "P4/mmm", "property": "altermagnetism and spin splitting", "method": {"name": "r²SCAN", "program": "dft", "known_error": "Its classing of a given order agreed with a second analysis for all 137 antiferromagnets in our tests, so it is as sure as the calculated order and structure."}, "notes": ["In the calculated order, spins are opposed in all of the V–V pairs at 3.93 Å and in none at 5.56 Å. The real crystal's pattern can be another.", "The remaining notes are on the crystal's structure and ground state.", "r²SCAN can give a metal moments that are too large, or that the real one lacks, and can choose the wrong order."], "structure": {"cell": {"a": 3.935, "c": 11.847}, "sites": [["Sc", "2g", 0, 0, 0.3335], ["V", "1a", 0, 0, 0], ["Pd", "1c", 0.5, 0.5, 0], ["Pd", "2e", 0, 0.5, 0.5], ["Pd", "2h", 0.5, 0.5, 0.3292], ["Pd", "4i", 0, 0.5, 0.1584]], "relaxed_in": "r²SCAN", "starting_structure": "a calculated one from the Alexandria database"}, "values": {"is_altermagnet": false, "largest_spin_moment_within_a_sphere_μB": 1.6}, "ground_state": {"method": "r²SCAN", "program": "dft", "energy_above_hull_meV_per_atom": 0, "magnetic_order": "antiferromagnetic"}, "notes_on_the_results": {"notes": ["It isn't an altermagnet, since a translation takes one spin's atoms to the other's, which makes the two spins' bands the same at every k-point. None of the orders that were searched is one."]}}